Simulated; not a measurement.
{"formula": "Zr6FeRh5", "space_group": "Cmmm", "property": "relaxed structure and formation energy", "method": {"name": "r²SCAN", "program": "dft", "known_error": "On magnetic metals in our tests, it missed measured formation enthalpies by 0.08 eV per atom and volumes by 2% on average. Its competing phases and elements may have used any of our builds. Put on one zero, their energies agreed within 0.13 meV per atom in nine of ten, but about one magnetic run in fifty ended in another state."}, "notes": ["A learned potential took the relaxation's first steps, and DFT finished it. No distortion of lower symmetry was looked for, except any that an order of spins or orbitals brings, so the crystal may be unstable against one.", "The hull is built from a list of measured and predicted phases of these elements, in the same method. Most of those were relaxed by a learned potential and then loosely by DFT, which in a few left the potential's cell as it was.", "In our tests the cohesive energies of 22 transition metals missed by 0.4 eV per atom on average, and a compound carries its elements' errors in proportion.", "The states at the Fermi level are averaged over about 0.1 eV.", "A label such as Zr1 counts that element's sites, in the structure's order.", "The formation energy is relative to ω-Zr (lower in r²SCAN than its usual form), ferromagnetic bcc Fe and fcc Rh.", "Our list of phases has no other structure of this formula, so none was compared.", "r²SCAN puts the magnetic metals Cr, Fe and Co too low in energy beside many of their compounds, so one that has been made can seem unstable, most of all where that element is among its competing phases. In our tests, the formation energies of CoSb, Co₂P, Zr₂Co, HfCo₂, FeGe, FeSi and Cr₃Si lay about 0.1 to 0.2 eV per atom above measured ones, but those of Pt's alloys with Cr or Fe (CrPt₃, FePt, FePt₃ and Fe₃Pt) lay about as far below.", "r²SCAN can give a metal moments that are too large, or that the real one lacks, and can choose the wrong order."], "structure": {"cell": {"a": 4.634, "b": 13.945, "c": 6.503}, "sites": [["Zr", "4k", 0, 0, 0.2469], ["Zr", "8n", 0, 0.3357, 0.2489], ["Fe", "2b", 0.5, 0, 0], ["Rh", "2c", 0.5, 0, 0.5], ["Rh", "4i", 0, 0.1684, 0], ["Rh", "4j", 0, 0.1691, 0.5]], "relaxed_in": "r²SCAN", "before_relaxation": {"source": "a calculated one from the Alexandria database", "space_group": "Cmmm", "cell": {"a": 4.646, "b": 13.917, "c": 6.577}, "sites": [["Zr", "4k", 0, 0, 0.2455], ["Zr", "8n", 0, 0.3359, 0.2483], ["Fe", "2b", 0.5, 0, 0], ["Rh", "2c", 0.5, 0, 0.5], ["Rh", "4i", 0, 0.1675, 0], ["Rh", "4j", 0, 0.1678, 0.5]]}}, "values": {"formation_energy_eV_per_atom": -0.687, "energy_above_hull_meV_per_atom": 65, "cohesive_energy_eV_per_atom": 6.19, "band_gap_eV": 0.0, "states_at_fermi_level_per_eV_per_atom": 0.78, "unenhanced_sommerfeld_coefficient_mJ_per_K2_per_mol_of_atoms": 1.84, "density_g_per_cm3": 8.83, "volume_Å3_per_atom": 17.51, "magnetic_order": "antiferromagnetic", "kind_of_order_is_decided_in_this_method": true, "net_moment_μB_per_formula_unit": 0.0, "dimensions_of_bonding": 3, "is_polar": false, "nearest_neighbours_Å": {"Zr–Fe": 2.8, "Zr–Rh": 2.81}, "neighbours": {"Zr1": "2 Fe at 2.82 Å, 6 Rh (4 at 2.84 and 2 at 2.88 Å) and 6 Zr (1 at 3.21, 4 at 3.26 and 1 at 3.29 Å)", "Zr2": "1 Fe at 2.80 Å, 7 Rh (1 at 2.81, 2 at 2.83 and 4 at 2.84 Å) and 6 Zr at 3.24 to 3.33 Å", "Fe": "8 Zr (4 at 2.80 and 4 at 2.82 Å) and 6 Rh (2 at 3.25 and 4 at 3.30 Å)", "Rh1": "8 Zr (4 at 2.81 and 4 at 2.84 Å), 2 Fe at 3.25 Å and 4 Rh at 3.31 Å", "Rh2": "8 Zr (4 at 2.83 and 4 at 2.84 Å), 4 Rh at 3.25 Å and 2 Fe at 3.30 Å", "Rh3": "8 Zr (6 at 2.84 and 2 at 2.88 Å) and 6 Rh (2 at 3.23, 2 at 3.25 and 2 at 3.31 Å)"}, "lowest_mixture_of_other_formulas": [{"formula": "ZrRh", "space_group": "Pnma", "share_of_atoms": 0.771, "formation_energy_eV_per_atom": -0.871, "structure_is_from": "the Materials Project"}, {"formula": "ZrFe2", "space_group": "Fd-3m", "share_of_atoms": 0.125, "formation_energy_eV_per_atom": -0.199, "structure_is_from": "the Materials Project"}, {"formula": "Zr7Rh3", "space_group": "P6_3mc", "share_of_atoms": 0.104, "formation_energy_eV_per_atom": -0.532, "structure_is_from": "Alexandria"}], "energy_above_that_mixture_meV_per_atom": 65}, "run_times": {"relaxation_and_ground_state": ["The learned potential PET-OMat, first guess at the structure, which DFT may not use (12 atoms): 14 s on 4 vCPUs (AMD EPYC).", "r²SCAN single point, 6 runs (12 atoms): from 11 s (160 k-points, light settings) to 23 s (160 k-points, spin-polarised, light settings) on 4 vCPUs (AMD EPYC), summing to 1.9 min.", "r²SCAN single point, 11 runs (spin-polarised): from 8 s (12 atoms, 192 k-points, light settings) to 34 s (24 atoms, 96 k-points, light settings) on 16 vCPUs, summing to 4.0 min.", "r²SCAN relaxation, 4 runs (spin-polarised): from 26 s (12 atoms, 192 k-points, 6 steps) to 1.8 min (24 atoms, 216 k-points, 5 steps) on 16 vCPUs, summing to 3.4 min.", "r²SCAN single point with band energies (24 atoms, 216 k-points, bands at 115 k-points, spin-polarised): 1.9 min on 16 vCPUs (AMD EPYC).", "Together these used 2.6 vCPU-hours."]}}